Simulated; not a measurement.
{"formula": "Cs3PbU3Se8", "space_group": "R-3m", "property": "magnetic ground state among collinear orders", "method": {"name": "r²SCAN+rVV10", "program": "dft", "known_error": "On compounds of Ce, Yb and the actinides in our tests, it told rightly whether a magnet has a net moment or is an antiferromagnet in 29 of 41, and gave moments to 30 of 43 that have no magnetic order. Its competing phases and elements may have used any of our builds. Put on one zero, their energies agreed within 0.13 meV per atom in nine of ten, but about one magnetic run in fifty ended in another state."}, "notes": ["The moments are spins alone, and a site's is that within a sphere whose radius is about 0.4 of its atom's shortest bond.", "A label such as Se1 counts that element's sites, in the structure's order.", "The values with spin–orbit coupling rest on a further run, with no atom moved and the spins started along c. All the others leave it out. A small change in an actinide's spin doesn't show that the coupling matters little.", "The polarisation is averaged over about 0.1 eV.", "A partly filled 5f shell has several states in r²SCAN, and a calculation can end in one that is up to 0.1 eV per atom above the lowest, with another gap and another ranking of the magnetic orders.", "The moments on uranium are the spins alone, without the orbital moment, which opposes the spin and is usually as large or larger. The real moments on uranium, and their order, may be quite different, or they may vanish.", "r²SCAN+rVV10 can give a metal moments that are too large, or that the real one lacks, and can choose the wrong order."], "caution": "Some of these results are doubtful; see the notes after them.", "values": {"magnetic_order": "ferromagnetic", "kind_of_order_is_decided_in_this_method": false, "net_moment_μB_per_formula_unit": 7.0, "magnetisation_T": 0.15, "site_moments_μB": {"U": 2.25, "Se1": -0.06, "Se2": -0.07}, "spin_polarisation_at_fermi_level_percent": 100, "whole_band_gap_of_the_insulating_spin_eV": 2.24, "with_spin_orbit": {"sizes_of_spin_moments_μB": {"U": 2.11}, "net_spin_moment_μB_per_formula_unit": 6.67}, "without_it_on_the_same_k_points": {"sizes_of_spin_moments_μB": {"U": 2.25}, "net_spin_moment_μB_per_formula_unit": 7.0}, "list_of_orders": [{"order": "spins opposed in none of the U–U pairs at 4.28 Å and all at 8.67 Å", "energy_meV_per_magnetic_atom": -0.1}, {"order": "parallel spins", "energy_meV_per_magnetic_atom": 0}, {"order": "spins opposed in 1/3 of the U–U pairs at 4.28 Å and 1/3 at 8.67 Å", "energy_meV_per_magnetic_atom": 50}, {"order": "spins opposed in 1/3 of the U–U pairs at 4.28 Å and 5/6 at 8.67 Å", "energy_meV_per_magnetic_atom": 50}]}, "structure": {"cell": {"a": 8.557, "c": 24.919}, "sites": [["Cs", "9d", 0.5, 0, 0.5], ["Pb", "3a", 0, 0, 0], ["U", "9e", 0.5, 0, 0], ["Se", "6c", 0, 0, 0.2711], ["Se", "18h", 0.1561, 0.8439, 0.6037]], "relaxed_in": "r²SCAN+rVV10", "starting_structure": "a calculated one from the Alexandria database"}, "ground_state": {"method": "r²SCAN+rVV10", "program": "dft", "energy_above_hull_meV_per_atom": 0}, "notes_on_the_results": {"notes": ["By their coarse meshes of k-points, the list's energies can be several meV off.", "The magnetic order is undecided, since the lowest states are too close to rank with confidence. One of them has opposed spins and no net moment, and the values are for another.", "No state is clearly lower than this one, of those found from seven collinear starts. The list's distances and energies, per U, are from rougher runs with fewer k-points, on the structure relaxed from parallel spins. With the full k-points, and relaxed only where that promised a gain, the best other state lies 0.1 meV per U lower. That is so slight that parallel spins are shown by convention. The list leaves out further states, from +58 up.", "It is a half-metal, with its gap in the minority spin. r²SCAN puts the filled 5f levels of uranium too high and the empty ones too low, which can close a gap, and then makes its magnetic order and spin polarisation unreliable."]}}